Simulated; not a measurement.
{"material": "LaC₂ on SiGe(001)", "family": "metallic compounds on silicon and germanium", "design": {"semiconductor": "SiGe", "face": "(001)", "contact": "LaC2"}, "name": "LaC₂ on SiGe(001)", "semiconductor": "SiGe", "semiconductor_face": "(001)", "contact": "LaC2", "contact_structure": "relaxed from COD 4124622", "contact_space_group": "I4/mmm", "spin": "none, so any magnetic order is left out", "terminating_element": null, "segregated_element": null, "method": "Periodic cells of alternating semiconductor and contact, each with two interfaces and its own orientation of the contact, which takes the strain. The learned potential PET-MAD chose each cell's endings and arrangement. Our DFT code then relaxed all but the semiconductor's middle in r²SCAN (PAW, 480 eV). A barrier joins r²SCAN's Fermi level to the bulk's HSE06 band edges through the electrostatic potential in that middle, with spin–orbit coupling in the valence edge. It and the interface energy are means of the cell's two interfaces. The interface energy is against the bulk semiconductor and the strained contact, whose strain energy is the learned potential's, at the chemical potentials given, which are in the middle of any range that is left free, and against the pure element for any added atoms. That with no reservoir has each cell at the potentials that favour it least, of those that the two crystals allow. A relaxation has settled once its forces are under 0.12 eV/Å and the next step promises under 0.03 eV, or once they are under 0.35 eV/Å and two steps have gained under 0.03 eV.", "check_against_measurements": {"summary": "This method failed its comparison with measurements on such contacts. Against published barriers of 12 compound contacts on Si and Ge, half of them sputtered nitrides and most with one reading, it was 0.30 eV off (root mean square). The difference between two contacts was 0.36 eV off, which is worse than the 0.26 eV of predicting none, and had the right sign in only 7 of 18 pairs that differ by 0.2 eV or more. Three of the nitrides, including the worst miss, had an amorphous layer at the interface, which the calculation lacks, but it fails without them too. SiGe and interface energies are unchecked. So these values are this method's, and aren't known to be a real contact's.", "properties": {}}, "notes": ["every interface is clean and at 0 K; the search lets the outer 3 to 4 Å of each crystal mix, which for a reactive metal can take up most or all of the contact, as that may be only 11 Å thick", "the search is short and can miss the lowest arrangement, and the barriers have no image lowering or band bending", "the k-mesh is shifted to leave out the zone's centre, so states at a band's very edge aren't sampled; a negative barrier means that the Fermi level lies in the band, and its size is rough", "VASP supplied the band edges' small steps from the k-mesh to the true extrema, and the spin–orbit shift", "SiGe is an ordered crystal, which stands for the alloy with equal parts"], "caution": "Some of these results are doubtful; see the notes after them.", "electron_barrier_eV": 0.42, "hole_barrier_eV": 0.61, "hse06_band_gap_eV": 1.03, "interface_energy_J_per_m2": -0.12, "interface_energy_with_no_reservoir_J_per_m2": 0.29, "values_are": "means over the cells", "cells_without_a_result": 0, "barrier_standard_error_eV": 0.11, "barrier_standard_error_is": "from these cells' scatter", "chemical_potentials_against_the_elements_eV": {"Si": 0.01, "Ge": 0.01, "La": -0.61, "C": -0.3}, "cells": [{"contact_face": "(101)", "contact_strains_percent": [2.2, -0.8], "area_angstrom2": 61.5, "formula": "C32Ge36La20Si32", "electron_barrier_eV": 0.65, "hole_barrier_eV": 0.39, "interface_energy_J_per_m2": -0.2, "k_mesh": [4, 4, 1], "largest_force_eV_per_angstrom": 0.059, "relaxation_settled": true, "thickest_mixed_layer_angstrom": 0.0, "contact_atoms": 52, "contact_atoms_over_3.6_angstrom_from_the_semiconductors": 41, "structure_from_the_learned_potential": {"lattice_angstrom": [[7.841, 0.0, 0.0], [0.0, 7.841, 0.0], [3.368, 2.897, 39.633]], "species": ["C", "C", "C", "C", "C", "C", "C", "C", "La", "La", "La", "La", "Ge", "Ge", "Ge", "Ge", "Si", "Si", "Si", "Si", "Ge", "Ge", "Ge", "Ge", "Si", "Si", "Si", "Si", "Ge", "Ge", "Ge", "Ge", "Si", "Si", "Si", "Si", "Ge", "Ge", "Ge", "Ge", "Si", "Si", "Si", "Si", "Ge", "Ge", "Ge", "Ge", "Si", "Si", "Si", "Si", "Ge", "Ge", "Ge", "Ge", "Si", "Si", "Si", "Si", "Ge", "Ge", "Ge", "Ge", "Si", "Si", "Si", "Si", "Ge", "Ge", "Ge", "Ge", "Si", "Si", "Si", "Si", "Ge", "Ge", "Ge", "Ge", "La", "La", "La", "La", "C", "C", "C", "C", "C", "C", "C", "C", "La", "La", "La", "La", "C", "C", "C", "C", "C", "C", "C", "C", "La", "La", "La", "La", "C", "C", "C", "C", "C", "C", "C", "C", "La", "La", "La", "La"], "cartesian_positions_angstrom": [[2.311, 2.908, -14.414], [6.23, 5.006, -14.41], [2.369, 6.897, -14.362], [6.288, 1.01, -14.362], [3.466, 2.932, -13.824], [7.387, 4.968, -13.826], [7.41, 0.975, -13.71], [3.49, 6.92, -13.705], [1.797, 4.858, -12.589], [5.716, 3.044, -12.585], [1.823, 0.993, -12.481], [5.738, 6.91, -12.476], [3.98, 5.234, -10.438], [0.053, 2.631, -10.431], [3.856, 2.396, -10.368], [7.77, 5.458, -10.367], [1.986, 5.744, -9.103], [5.906, 2.107, -9.097], [1.925, 2.05, -8.995], [5.844, 5.803, -8.989], [1.963, 7.805, -7.75], [5.884, 0.046, -7.746], [1.96, 3.932, -7.533], [5.879, 3.919, -7.529], [3.919, 3.921, -6.195], [3.922, 0.01, -6.304], [-0.001, 3.924, -6.196], [0.002, -0.007, -6.304], [3.921, 5.881, -4.852], [3.921, 1.96, -4.852], [0.0, 5.881, -4.852], [0.0, 1.96, -4.852], [5.881, 1.96, -3.465], [5.881, 5.881, -3.465], [1.96, 1.96, -3.465], [1.96, 5.881, -3.465], [5.881, 3.921, -2.079], [5.881, 0.0, -2.079], [1.96, 3.921, -2.079], [1.96, 0.0, -2.079], [0.0, 0.0, -0.693], [0.0, 3.921, -0.693], [3.921, 0.0, -0.693], [3.921, 3.921, -0.693], [0.0, 1.96, 0.693], [0.0, 5.881, 0.693], [3.921, 1.96, 0.693], [3.921, 5.881, 0.693], [1.96, 5.881, 2.079], [1.96, 1.96, 2.079], [5.881, 5.881, 2.079], [5.881, 1.96, 2.079], [1.96, 0.0, 3.465], [1.96, 3.921, 3.465], [5.881, 0.0, 3.465], [5.881, 3.921, 3.465], [3.921, 3.921, 4.852], [3.921, 0.0, 4.852], [7.841, 3.921, 4.852], [7.841, 0.0, 4.852], [3.888, 5.88, 6.243], [3.887, 1.959, 6.244], [7.876, 5.88, 6.24], [7.876, 1.959, 6.24], [5.883, 5.878, 7.547], [5.884, 1.957, 7.548], [1.958, 5.876, 7.719], [1.958, 1.955, 7.722], [5.878, 7.836, 8.883], [5.879, 3.916, 8.883], [1.96, 7.833, 9.161], [1.96, 3.916, 9.161], [4.054, 7.835, 10.424], [4.054, 3.913, 10.424], [7.705, 3.912, 10.427], [7.705, 7.833, 10.427], [4.457, 5.873, 11.784], [4.458, 1.952, 11.784], [7.307, 5.871, 11.792], [7.307, 1.95, 11.793], [5.999, 3.914, 13.912], [5.998, 7.834, 13.911], [2.062, 1.95, 13.992], [2.061, 5.871, 13.991], [0.415, 7.834, 15.101], [0.417, 3.914, 15.102], [4.298, 1.954, 15.244], [4.296, 5.875, 15.244], [1.547, 7.83, 15.761], [1.549, 3.909, 15.762], [5.451, 5.872, 15.824], [5.453, 1.951, 15.824], [7.769, 5.87, 17.086], [3.788, 7.833, 17.132], [7.772, 1.951, 17.088], [3.791, 3.911, 17.133], [2.171, 5.873, 18.549], [6.097, 7.836, 18.518], [2.176, 1.955, 18.554], [6.102, 3.913, 18.523], [3.293, 5.869, 19.167], [7.221, 7.83, 19.131], [3.297, 1.951, 19.174], [7.225, 3.908, 19.138], [5.586, 5.872, 20.509], [1.657, 7.829, 20.518], [5.592, 1.948, 20.513], [1.664, 3.912, 20.522], [0.016, 5.879, 21.886], [3.938, 7.829, 21.882], [0.036, 1.943, 21.889], [3.957, 3.924, 21.886], [1.132, 5.871, 22.514], [5.057, 7.828, 22.504], [1.159, 1.951, 22.507], [5.083, 3.905, 22.499], [3.415, 5.858, 23.9], [7.333, 7.843, 23.903], [3.45, 1.959, 23.907], [7.369, 3.898, 23.91]]}, "structure_relaxed_in_r2scan": {"lattice_angstrom": [[7.841, 0.0, 0.0], [0.0, 7.841, 0.0], [3.332, 2.908, 39.782]], "species": ["C", "C", "C", "C", "C", "C", "C", "C", "La", "La", "La", "La", "Ge", "Ge", "Ge", "Ge", "Si", "Si", "Si", "Si", "Ge", "Ge", "Ge", "Ge", "Si", "Si", "Si", "Si", "Ge", "Ge", "Ge", "Ge", "Si", "Si", "Si", "Si", "Ge", "Ge", "Ge", "Ge", "Si", "Si", "Si", "Si", "Ge", "Ge", "Ge", "Ge", "Si", "Si", "Si", "Si", "Ge", "Ge", "Ge", "Ge", "Si", "Si", "Si", "Si", "Ge", "Ge", "Ge", "Ge", "Si", "Si", "Si", "Si", "Ge", "Ge", "Ge", "Ge", "Si", "Si", "Si", "Si", "Ge", "Ge", "Ge", "Ge", "La", "La", "La", "La", "C", "C", "C", "C", "C", "C", "C", "C", "La", "La", "La", "La", "C", "C", "C", "C", "C", "C", "C", "C", "La", "La", "La", "La", "C", "C", "C", "C", "C", "C", "C", "C", "La", "La", "La", "La"], "cartesian_positions_angstrom": [[2.343, 2.888, -14.46], [6.265, 5.006, -14.456], [2.374, 6.854, -14.406], [6.295, 1.038, -14.402], [3.541, 2.961, -13.958], [7.467, 4.926, -13.96], [7.473, 0.964, -13.853], [3.547, 6.923, -13.846], [1.811, 4.822, -12.669], [5.735, 3.068, -12.667], [1.826, 0.984, -12.605], [5.744, 6.904, -12.597], [3.972, 5.27, -10.443], [0.047, 2.58, -10.443], [3.835, 2.48, -10.402], [7.748, 5.366, -10.4], [1.955, 5.737, -9.099], [5.876, 2.11, -9.095], [1.924, 2.056, -8.997], [5.842, 5.79, -8.991], [1.956, 7.802, -7.75], [5.876, 0.043, -7.747], [1.955, 3.934, -7.526], [5.875, 3.911, -7.522], [3.915, 3.92, -6.187], [3.916, 0.006, -6.305], [-0.004, 3.922, -6.187], [-0.002, -0.004, -6.305], [3.921, 5.881, -4.852], [3.921, 1.96, -4.852], [0.0, 5.881, -4.852], [0.0, 1.96, -4.852], [5.881, 1.96, -3.465], [5.881, 5.881, -3.465], [1.96, 1.96, -3.465], [1.96, 5.881, -3.465], [5.881, 3.921, -2.079], [5.881, 0.0, -2.079], [1.96, 3.921, -2.079], [1.96, 0.0, -2.079], [0.0, 0.0, -0.693], [0.0, 3.921, -0.693], [3.921, 0.0, -0.693], [3.921, 3.921, -0.693], [0.0, 1.96, 0.693], [0.0, 5.881, 0.693], [3.921, 1.96, 0.693], [3.921, 5.881, 0.693], [1.96, 5.881, 2.079], [1.96, 1.96, 2.079], [5.881, 5.881, 2.079], [5.881, 1.96, 2.079], [1.96, 0.0, 3.465], [1.96, 3.921, 3.465], [5.881, 0.0, 3.465], [5.881, 3.921, 3.465], [3.921, 3.921, 4.852], [3.921, 0.0, 4.852], [7.841, 3.921, 4.852], [7.841, 0.0, 4.852], [3.882, 5.881, 6.24], [3.882, 1.96, 6.24], [7.884, 5.881, 6.24], [7.884, 1.96, 6.24], [5.883, 5.88, 7.53], [5.883, 1.959, 7.53], [1.963, 5.88, 7.729], [1.963, 1.959, 7.729], [5.883, 7.84, 8.864], [5.883, 3.919, 8.863], [1.969, 7.84, 9.17], [1.969, 3.919, 9.17], [4.08, 7.839, 10.424], [4.08, 3.919, 10.423], [7.694, 3.918, 10.413], [7.695, 7.839, 10.414], [4.501, 5.879, 11.794], [4.503, 1.959, 11.794], [7.288, 5.878, 11.786], [7.288, 1.958, 11.786], [6.025, 3.916, 13.942], [6.024, 7.836, 13.944], [2.066, 1.949, 14.038], [2.065, 5.869, 14.038], [0.355, 7.832, 15.22], [0.358, 3.91, 15.219], [4.283, 1.952, 15.277], [4.282, 5.87, 15.277], [1.556, 7.834, 15.756], [1.555, 3.912, 15.762], [5.464, 5.874, 15.802], [5.464, 1.954, 15.804], [7.748, 5.876, 17.107], [3.784, 7.831, 17.135], [7.747, 1.95, 17.108], [3.785, 3.913, 17.134], [2.163, 5.87, 18.574], [6.087, 7.833, 18.546], [2.169, 1.952, 18.578], [6.095, 3.913, 18.55], [3.272, 5.875, 19.218], [7.192, 7.83, 19.201], [3.277, 1.954, 19.223], [7.197, 3.912, 19.207], [5.588, 5.874, 20.549], [1.643, 7.832, 20.563], [5.602, 1.945, 20.554], [1.66, 3.921, 20.569], [0.03, 5.884, 21.924], [3.956, 7.823, 21.913], [0.056, 1.946, 21.922], [3.982, 3.92, 21.911], [1.142, 5.878, 22.565], [5.065, 7.827, 22.554], [1.167, 1.979, 22.565], [5.092, 3.884, 22.554], [3.419, 5.836, 23.999], [7.344, 7.871, 23.996], [3.451, 1.94, 24.007], [7.373, 3.924, 24.0]]}}, {"contact_face": "(001)", "contact_strains_percent": [-0.8, -0.8], "area_angstrom2": 61.5, "formula": "C28Ge36La20Si36", "electron_barrier_eV": 0.31, "hole_barrier_eV": 0.72, "interface_energy_J_per_m2": -0.17, "k_mesh": [4, 4, 1], "largest_force_eV_per_angstrom": 0.14, "relaxation_settled": true, "thickest_mixed_layer_angstrom": 0.0, "contact_atoms": 48, "contact_atoms_over_3.6_angstrom_from_the_semiconductors": 36, "structure_from_the_learned_potential": {"lattice_angstrom": [[7.841, 0.0, 0.0], [0.0, 7.841, 0.0], [-3.921, -1.981, 39.496]], "species": ["C", "C", "C", "C", "C", "C", "La", "La", "La", "La", "Si", "Si", "Si", "Si", "Ge", "Ge", "Ge", "Ge", "Si", "Si", "Si", "Si", "Ge", "Ge", "Ge", "Ge", "Si", "Si", "Si", "Si", "Ge", "Ge", "Ge", "Ge", "Si", "Si", "Si", "Si", "Ge", "Ge", "Ge", "Ge", "Si", "Si", "Si", "Si", "Ge", "Ge", "Ge", "Ge", "Si", "Si", "Si", "Si", "Ge", "Ge", "Ge", "Ge", "Si", "Si", "Si", "Si", "Ge", "Ge", "Ge", "Ge", "Si", "Si", "Si", "Si", "Ge", "Ge", "Ge", "Ge", "Si", "Si", "Si", "Si", "Ge", "Ge", "Ge", "Ge", "La", "La", "La", "La", "C", "C", "C", "C", "C", "C", "La", "La", "La", "La", "C", "C", "C", "C", "C", "C", "C", "C", "La", "La", "La", "La", "C", "C", "C", "C", "C", "C", "C", "C", "La", "La", "La", "La"], "cartesian_positions_angstrom": [[1.902, 5.9, -15.818], [5.939, 1.972, -15.829], [1.903, 1.972, -15.819], [5.938, 5.899, -15.828], [3.924, 3.927, -13.576], [3.924, 7.848, -13.584], [5.782, 5.885, -13.307], [5.782, 1.963, -13.308], [2.086, 5.887, -13.294], [2.086, 1.966, -13.294], [7.844, 3.924, -11.967], [7.845, 7.845, -11.97], [3.954, 7.844, -11.767], [3.955, 3.923, -11.762], [7.842, 5.886, -10.483], [7.842, 1.964, -10.483], [3.925, 1.961, -10.359], [3.925, 5.884, -10.359], [1.924, 5.886, -9.024], [1.924, 1.963, -9.025], [5.92, 1.965, -9.02], [5.92, 5.887, -9.02], [1.954, 3.924, -7.635], [1.954, 7.844, -7.633], [5.887, 3.925, -7.632], [5.888, 7.846, -7.63], [3.92, 3.922, -6.245], [3.92, 0.001, -6.245], [-0.0, 3.922, -6.238], [-0.0, 0.001, -6.237], [3.921, 5.881, -4.852], [3.921, 1.96, -4.852], [0.0, 5.881, -4.852], [0.0, 1.96, -4.852], [5.881, 1.96, -3.465], [5.881, 5.881, -3.465], [1.96, 1.96, -3.465], [1.96, 5.881, -3.465], [5.881, 3.921, -2.079], [5.881, 0.0, -2.079], [1.96, 3.921, -2.079], [1.96, 0.0, -2.079], [0.0, 0.0, -0.693], [0.0, 3.921, -0.693], [3.921, 0.0, -0.693], [3.921, 3.921, -0.693], [0.0, 1.96, 0.693], [0.0, 5.881, 0.693], [3.921, 1.96, 0.693], [3.921, 5.881, 0.693], [1.96, 5.881, 2.079], [1.96, 1.96, 2.079], [5.881, 5.881, 2.079], [5.881, 1.96, 2.079], [1.96, 0.0, 3.465], [1.96, 3.921, 3.465], [5.881, 0.0, 3.465], [5.881, 3.921, 3.465], [3.921, 3.921, 4.852], [3.921, 0.0, 4.852], [7.841, 3.921, 4.852], [7.841, 0.0, 4.852], [3.92, 5.88, 6.26], [3.92, 1.959, 6.225], [7.841, 5.88, 6.26], [7.841, 1.959, 6.225], [5.88, 1.956, 7.606], [1.959, 1.956, 7.606], [1.959, 5.876, 7.665], [5.88, 5.876, 7.664], [1.959, 0.028, 9.024], [5.881, 0.028, 9.023], [1.959, 3.881, 9.025], [5.88, 3.881, 9.024], [-0.003, 0.107, 10.44], [3.919, 0.107, 10.439], [3.919, 3.804, 10.44], [-0.003, 3.804, 10.442], [7.828, 5.874, 11.68], [3.914, 5.874, 11.677], [3.914, 1.954, 11.997], [7.834, 1.954, 11.999], [1.955, 4.088, 13.329], [1.95, 7.662, 13.328], [5.876, 4.086, 13.333], [5.871, 7.663, 13.332], [-0.002, 5.875, 13.642], [3.919, 5.875, 13.637], [1.949, 0.046, 15.854], [5.876, 0.046, 15.858], [1.949, 3.858, 15.856], [5.876, 3.859, 15.86], [-0.0, 5.877, 16.375], [-0.003, 1.956, 16.629], [3.92, 5.877, 16.362], [3.918, 1.955, 16.602], [1.945, 3.89, 17.144], [1.945, 7.864, 17.143], [5.886, 3.891, 17.148], [5.886, 7.864, 17.146], [7.835, 5.877, 19.121], [7.835, 1.956, 19.197], [3.914, 5.877, 19.046], [3.914, 1.955, 19.122], [5.868, 7.847, 19.766], [5.868, 3.904, 19.767], [1.972, 7.847, 19.762], [1.972, 3.903, 19.763], [7.836, 5.877, 20.401], [7.836, 1.956, 20.483], [3.917, 5.876, 20.333], [3.916, 1.956, 20.416], [5.857, 7.824, 22.387], [5.857, 3.925, 22.388], [1.98, 7.825, 22.377], [1.981, 3.926, 22.378], [3.922, 1.955, 22.938], [3.922, 5.875, 22.907], [0.006, 1.952, 23.16], [0.006, 5.872, 23.144]]}, "structure_relaxed_in_r2scan": {"lattice_angstrom": [[7.841, 0.0, 0.0], [0.0, 7.841, 0.0], [-3.924, -1.963, 39.59]], "species": ["C", "C", "C", "C", "C", "C", "La", "La", "La", "La", "Si", "Si", "Si", "Si", "Ge", "Ge", "Ge", "Ge", "Si", "Si", "Si", "Si", "Ge", "Ge", "Ge", "Ge", "Si", "Si", "Si", "Si", "Ge", "Ge", "Ge", "Ge", "Si", "Si", "Si", "Si", "Ge", "Ge", "Ge", "Ge", "Si", "Si", "Si", "Si", "Ge", "Ge", "Ge", "Ge", "Si", "Si", "Si", "Si", "Ge", "Ge", "Ge", "Ge", "Si", "Si", "Si", "Si", "Ge", "Ge", "Ge", "Ge", "Si", "Si", "Si", "Si", "Ge", "Ge", "Ge", "Ge", "Si", "Si", "Si", "Si", "Ge", "Ge", "Ge", "Ge", "La", "La", "La", "La", "C", "C", "C", "C", "C", "C", "La", "La", "La", "La", "C", "C", "C", "C", "C", "C", "C", "C", "La", "La", "La", "La", "C", "C", "C", "C", "C", "C", "C", "C", "La", "La", "La", "La"], "cartesian_positions_angstrom": [[1.895, 5.892, -15.883], [5.945, 1.95, -15.887], [1.895, 1.949, -15.883], [5.945, 5.892, -15.887], [3.913, 3.92, -13.614], [3.916, 7.841, -13.624], [5.786, 5.888, -13.382], [5.786, 1.953, -13.382], [2.067, 5.888, -13.375], [2.067, 1.953, -13.375], [7.842, 3.92, -11.914], [7.843, 7.841, -11.898], [3.946, 7.841, -11.81], [3.948, 3.92, -11.806], [7.839, 5.877, -10.477], [7.84, 1.964, -10.477], [3.922, 1.959, -10.408], [3.922, 5.882, -10.408], [1.936, 5.88, -9.034], [1.936, 1.961, -9.034], [5.904, 1.961, -9.031], [5.904, 5.88, -9.031], [1.96, 3.92, -7.641], [1.958, 7.841, -7.642], [5.882, 3.92, -7.639], [5.884, 7.841, -7.64], [3.921, 3.92, -6.245], [3.921, -0.0, -6.247], [0.001, 3.92, -6.245], [0.001, -0.0, -6.244], [3.921, 5.881, -4.852], [3.921, 1.96, -4.852], [0.0, 5.881, -4.852], [0.0, 1.96, -4.852], [5.881, 1.96, -3.465], [5.881, 5.881, -3.465], [1.96, 1.96, -3.465], [1.96, 5.881, -3.465], [5.881, 3.921, -2.079], [5.881, 0.0, -2.079], [1.96, 3.921, -2.079], [1.96, 0.0, -2.079], [0.0, 0.0, -0.693], [0.0, 3.921, -0.693], [3.921, 0.0, -0.693], [3.921, 3.921, -0.693], [0.0, 1.96, 0.693], [0.0, 5.881, 0.693], [3.921, 1.96, 0.693], [3.921, 5.881, 0.693], [1.96, 5.881, 2.079], [1.96, 1.96, 2.079], [5.881, 5.881, 2.079], [5.881, 1.96, 2.079], [1.96, 0.0, 3.465], [1.96, 3.921, 3.465], [5.881, 0.0, 3.465], [5.881, 3.921, 3.465], [3.921, 3.921, 4.852], [3.921, 0.0, 4.852], [7.841, 3.921, 4.852], [7.841, 0.0, 4.852], [3.92, 5.881, 6.261], [3.92, 1.96, 6.227], [7.841, 5.881, 6.263], [7.841, 1.96, 6.229], [5.88, 1.96, 7.609], [1.961, 1.96, 7.609], [1.962, 5.881, 7.671], [5.879, 5.881, 7.671], [1.961, 0.031, 9.036], [5.88, 0.031, 9.035], [1.96, 3.89, 9.035], [5.88, 3.89, 9.035], [-0.0, 0.118, 10.448], [3.921, 0.122, 10.451], [3.921, 3.799, 10.451], [-0.0, 3.802, 10.448], [7.835, 5.881, 11.691], [3.917, 5.881, 11.696], [3.92, 1.96, 12.013], [7.841, 1.96, 12.004], [1.953, 4.064, 13.368], [1.953, 7.697, 13.368], [5.883, 4.064, 13.369], [5.883, 7.698, 13.37], [0.001, 5.881, 13.652], [3.922, 5.881, 13.65], [1.957, 0.03, 15.893], [5.883, 0.03, 15.895], [1.958, 3.888, 15.893], [5.883, 3.888, 15.895], [-0.001, 5.88, 16.39], [-0.001, 1.959, 16.715], [3.919, 5.88, 16.37], [3.92, 1.959, 16.689], [1.955, 3.886, 17.191], [1.955, 7.872, 17.191], [5.885, 3.886, 17.192], [5.885, 7.872, 17.193], [7.841, 5.878, 19.129], [7.841, 1.958, 19.243], [3.92, 5.878, 19.056], [3.92, 1.958, 19.177], [5.874, 7.851, 19.801], [5.875, 3.906, 19.801], [1.965, 7.85, 19.799], [1.965, 3.906, 19.799], [7.84, 5.878, 20.415], [7.84, 1.957, 20.533], [3.92, 5.878, 20.347], [3.92, 1.957, 20.474], [5.873, 7.824, 22.409], [5.872, 3.932, 22.409], [1.966, 7.824, 22.404], [1.966, 3.932, 22.404], [3.917, 1.957, 22.958], [3.918, 5.878, 22.897], [-0.004, 1.957, 23.185], [-0.004, 5.877, 23.157]]}}, {"contact_face": "(211)", "contact_strains_percent": [3.0, -0.8], "area_angstrom2": 61.5, "formula": "C28Ge36La19Si32", "electron_barrier_eV": 0.3, "hole_barrier_eV": 0.74, "interface_energy_J_per_m2": 0.02, "rough_electron_barriers_at_the_semiconductors_upper_and_lower_faces_from_the_field_in_its_middle_eV": [0.19, 0.4], "k_mesh": [4, 4, 1], "largest_force_eV_per_angstrom": 0.061, "relaxation_settled": true, "thickest_mixed_layer_angstrom": 0.9, "contact_atoms": 47, "contact_atoms_over_3.6_angstrom_from_the_semiconductors": 37, "structure_from_the_learned_potential": {"lattice_angstrom": [[-7.841, 0.0, 0.0], [-3.921, -7.841, 0.0], [4.142, 3.071, 38.22]], "species": ["C", "C", "C", "C", "La", "La", "C", "C", "C", "C", "La", "La", "Ge", "La", "Ge", "La", "Ge", "Ge", "Si", "Si", "Si", "Si", "Ge", "Ge", "Ge", "Ge", "Si", "Si", "Si", "Si", "Ge", "Ge", "Ge", "Ge", "Si", "Si", "Si", "Si", "Ge", "Ge", "Ge", "Ge", "Si", "Si", "Si", "Si", "Ge", "Ge", "Ge", "Ge", "Si", "Si", "Si", "Si", "Ge", "Ge", "Ge", "Ge", "Si", "Si", "Si", "Si", "Ge", "Ge", "Ge", "Ge", "Si", "Si", "Si", "Si", "Ge", "Ge", "Ge", "Ge", "Si", "Si", "Si", "Si", "Ge", "Ge", "Ge", "Ge", "La", "La", "La", "C", "C", "C", "C", "La", "La", "C", "C", "C", "C", "La", "La", "C", "C", "C", "C", "La", "La", "C", "C", "C", "C", "La", "La", "C", "C", "C", "C", "La", "La"], "cartesian_positions_angstrom": [[-5.853, -7.538, -15.308], [-7.767, -3.646, -15.297], [-8.889, -3.089, -14.999], [-6.958, -6.965, -14.977], [-3.38, -1.97, -14.31], [-9.328, -5.83, -14.318], [-5.648, -0.756, -13.607], [-3.767, -4.637, -13.516], [-6.783, -0.178, -13.36], [-4.912, -4.103, -13.222], [-5.131, -6.882, -12.748], [-7.186, -2.907, -12.703], [-2.104, -1.719, -11.585], [-4.901, -0.24, -11.062], [-7.695, -5.308, -10.735], [-3.816, -3.926, -10.66], [-7.886, -1.312, -10.081], [-3.759, -6.703, -10.089], [-5.932, -5.948, -9.137], [-2.175, -1.817, -9.068], [-5.784, -2.103, -9.034], [-9.563, -5.842, -9.022], [-1.971, -3.849, -7.674], [-5.782, -0.057, -7.632], [-5.87, -4.021, -7.638], [-5.988, -7.793, -7.586], [-3.915, -7.836, -6.303], [-7.856, -7.839, -6.168], [-7.85, -3.92, -6.273], [-3.914, -3.928, -6.248], [-3.921, -5.881, -4.852], [-7.841, -5.881, -4.852], [-7.841, -1.96, -4.852], [-3.921, -1.96, -4.852], [-5.881, -1.96, -3.465], [-1.96, -1.96, -3.465], [-5.881, -5.881, -3.465], [-9.802, -5.881, -3.465], [-9.802, -7.841, -2.079], [-5.881, -7.841, -2.079], [-5.881, -3.921, -2.079], [-1.96, -3.921, -2.079], [-3.921, -3.921, -0.693], [-7.841, -3.921, -0.693], [0.0, 0.0, -0.693], [-3.921, 0.0, -0.693], [-3.921, -1.96, 0.693], [-7.841, -1.96, 0.693], [-3.921, -5.881, 0.693], [-7.841, -5.881, 0.693], [-9.802, -5.881, 2.079], [-5.881, -5.881, 2.079], [-5.881, -1.96, 2.079], [-1.96, -1.96, 2.079], [-1.96, -3.921, 3.465], [-5.881, -3.921, 3.465], [-9.802, -7.841, 3.465], [-5.881, -7.841, 3.465], [-7.841, -7.841, 4.852], [-3.921, -7.841, 4.852], [-3.921, -3.921, 4.852], [-7.841, -3.921, 4.852], [-7.833, -5.895, 6.242], [-3.914, -5.882, 6.248], [-3.933, -1.958, 6.26], [-7.84, -1.954, 6.252], [-9.79, -6.003, 7.634], [-5.879, -5.843, 7.64], [-1.962, -1.964, 7.638], [-5.894, -1.886, 7.675], [-9.794, -4.029, 8.913], [-5.847, -7.814, 8.978], [-5.938, -3.848, 9.013], [-5.898, -0.007, 9.223], [-3.887, -4.081, 10.298], [-7.957, -3.974, 10.452], [-7.71, -7.795, 10.475], [-4.051, -7.842, 10.574], [-3.204, -2.061, 11.553], [-4.494, -5.877, 11.949], [-8.57, -1.948, 11.962], [-7.336, -5.861, 11.958], [-5.821, -3.141, 12.364], [-9.976, -4.424, 13.706], [-3.837, -0.387, 13.998], [-9.952, -7.097, 14.609], [-4.165, -3.186, 14.586], [-5.276, -2.547, 14.882], [-11.068, -6.569, 14.935], [-5.521, -5.362, 15.464], [-7.552, -1.407, 15.434], [-7.946, -4.244, 15.995], [-2.047, -0.29, 16.129], [-9.038, -3.672, 16.335], [-7.052, -7.548, 16.523], [-9.388, -6.4, 17.204], [-3.544, -2.498, 17.143], [-3.914, -5.246, 17.888], [-5.876, -1.34, 17.873], [-5.054, -4.699, 18.127], [-7.011, -0.785, 18.118], [-7.372, -3.537, 18.827], [-5.413, -7.454, 18.844], [-1.852, -2.382, 19.547], [-7.731, -6.291, 19.574], [-2.969, -1.825, 19.85], [-8.855, -5.735, 19.855], [-5.307, -0.667, 20.545], [-3.355, -4.584, 20.553], [-3.722, -7.352, 21.23], [-5.684, -3.426, 21.238], [-4.842, -6.789, 21.517], [-6.805, -2.862, 21.523], [-7.174, -5.629, 22.228], [-1.29, -1.695, 22.252]]}, "structure_relaxed_in_r2scan": {"lattice_angstrom": [[-7.841, 0.0, 0.0], [-3.921, -7.841, 0.0], [4.265, 3.068, 38.344]], "species": ["C", "C", "C", "C", "La", "La", "C", "C", "C", "C", "La", "La", "Ge", "La", "Ge", "La", "Ge", "Ge", "Si", "Si", "Si", "Si", "Ge", "Ge", "Ge", "Ge", "Si", "Si", "Si", "Si", "Ge", "Ge", "Ge", "Ge", "Si", "Si", "Si", "Si", "Ge", "Ge", "Ge", "Ge", "Si", "Si", "Si", "Si", "Ge", "Ge", "Ge", "Ge", "Si", "Si", "Si", "Si", "Ge", "Ge", "Ge", "Ge", "Si", "Si", "Si", "Si", "Ge", "Ge", "Ge", "Ge", "Si", "Si", "Si", "Si", "Ge", "Ge", "Ge", "Ge", "Si", "Si", "Si", "Si", "Ge", "Ge", "Ge", "Ge", "La", "La", "La", "C", "C", "C", "C", "La", "La", "C", "C", "C", "C", "La", "La", "C", "C", "C", "C", "La", "La", "C", "C", "C", "C", "La", "La", "C", "C", "C", "C", "La", "La"], "cartesian_positions_angstrom": [[-5.912, -7.545, -15.379], [-7.82, -3.654, -15.339], [-8.946, -3.078, -15.107], [-7.016, -6.966, -15.06], [-3.434, -1.993, -14.345], [-9.416, -5.856, -14.436], [-5.683, -0.758, -13.679], [-3.805, -4.671, -13.656], [-6.856, -0.205, -13.521], [-4.947, -4.14, -13.293], [-5.108, -6.914, -12.846], [-7.188, -2.927, -12.787], [-2.164, -1.72, -11.617], [-5.008, -0.207, -11.202], [-7.66, -5.322, -10.7], [-3.926, -3.908, -10.764], [-7.841, -1.342, -10.132], [-3.802, -6.695, -10.102], [-5.936, -5.94, -9.067], [-2.119, -1.849, -9.097], [-5.72, -2.038, -9.004], [-9.562, -5.848, -9.032], [-1.962, -3.865, -7.683], [-5.781, -0.026, -7.619], [-5.855, -3.984, -7.616], [-5.972, -7.827, -7.594], [-3.92, -7.837, -6.294], [-7.84, -7.844, -6.161], [-7.842, -3.917, -6.26], [-3.899, -3.92, -6.236], [-3.921, -5.881, -4.852], [-7.841, -5.881, -4.852], [-7.841, -1.96, -4.852], [-3.921, -1.96, -4.852], [-5.881, -1.96, -3.465], [-1.96, -1.96, -3.465], [-5.881, -5.881, -3.465], [-9.802, -5.881, -3.465], [-9.802, -7.841, -2.079], [-5.881, -7.841, -2.079], [-5.881, -3.921, -2.079], [-1.96, -3.921, -2.079], [-3.921, -3.921, -0.693], [-7.841, -3.921, -0.693], [0.0, 0.0, -0.693], [-3.921, 0.0, -0.693], [-3.921, -1.96, 0.693], [-7.841, -1.96, 0.693], [-3.921, -5.881, 0.693], [-7.841, -5.881, 0.693], [-9.802, -5.881, 2.079], [-5.881, -5.881, 2.079], [-5.881, -1.96, 2.079], [-1.96, -1.96, 2.079], [-1.96, -3.921, 3.465], [-5.881, -3.921, 3.465], [-9.802, -7.841, 3.465], [-5.881, -7.841, 3.465], [-7.841, -7.841, 4.852], [-3.921, -7.841, 4.852], [-3.921, -3.921, 4.852], [-7.841, -3.921, 4.852], [-7.838, -5.895, 6.228], [-3.912, -5.881, 6.233], [-3.937, -1.957, 6.246], [-7.838, -1.952, 6.231], [-9.791, -5.982, 7.619], [-5.878, -5.842, 7.606], [-1.958, -1.98, 7.603], [-5.9, -1.89, 7.65], [-9.788, -4.016, 8.918], [-5.836, -7.826, 8.917], [-5.939, -3.847, 8.982], [-5.893, -0.003, 9.186], [-3.905, -4.027, 10.269], [-7.928, -3.968, 10.422], [-7.683, -7.809, 10.411], [-4.057, -7.839, 10.514], [-3.213, -2.036, 11.577], [-4.49, -5.878, 11.876], [-8.55, -1.968, 11.909], [-7.25, -5.888, 11.899], [-5.791, -3.2, 12.492], [-10.032, -4.423, 13.877], [-3.94, -0.355, 14.101], [-9.998, -7.059, 14.716], [-4.154, -3.183, 14.686], [-5.311, -2.533, 14.898], [-11.138, -6.529, 15.027], [-5.544, -5.34, 15.554], [-7.539, -1.366, 15.512], [-7.979, -4.224, 16.084], [-2.079, -0.282, 16.203], [-9.076, -3.654, 16.423], [-7.086, -7.511, 16.561], [-9.399, -6.402, 17.295], [-3.57, -2.505, 17.181], [-3.918, -5.252, 17.957], [-5.879, -1.324, 17.932], [-5.06, -4.698, 18.181], [-7.018, -0.776, 18.186], [-7.368, -3.528, 18.882], [-5.435, -7.457, 18.866], [-1.845, -2.389, 19.603], [-7.729, -6.302, 19.616], [-2.957, -1.832, 19.913], [-8.84, -5.716, 19.918], [-5.296, -0.674, 20.609], [-3.331, -4.596, 20.61], [-3.689, -7.351, 21.309], [-5.649, -3.432, 21.28], [-4.828, -6.804, 21.552], [-6.78, -2.863, 21.553], [-7.146, -5.63, 22.251], [-1.203, -1.698, 22.312]]}}], "notes_on_the_results": {"notes": ["a negative interface energy may mean that the two crystals gain by reacting, or may come from where a free chemical potential was put in its range. The barrier is that of the arrangements found, and another search could give a different one", "the search could add or remove atoms at the chemical potentials given, as if from a reservoir, and the interface energy includes what that gained; had the two crystals been their only source, with pure elements left over, the same cells would give 0.29 J/m², or less if those elements reacted in turn"]}, "run_times": ["structure search with the learned potential PET-MAD, 4 runs (115 to 145 atoms): 577 to 931 s each on 16 vCPUs (AMD EPYC).", "r²SCAN relaxation in our DFT code, 3 runs (115 to 120 atoms): 144 to 229 s each on 16 vCPUs (Intel Xeon).", "r²SCAN single point in our DFT code (120 atoms): 589 s on 16 vCPUs (Intel Xeon).", "r²SCAN single point in our DFT code, 2 runs (115 to 120 atoms): 167 to 194 s each on 16 vCPUs (Intel Xeon)."]}